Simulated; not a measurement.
{"formula": "CdS", "space_group": "P6_3mc", "property": "orbital make-up of the electronic states", "method": {"name": "r²SCAN+rVV10, with Löwdin's projections of the states", "program": "our DFT code", "known_error": "In our tests on 61 crystals, our DFT code and VASP agreed within 0.05 eV on a centre and 1 point on a share nine times in ten, but another choice of orbitals often changes a share by 10 to 60% of itself, and typically moves a centre by 0.1 eV, or by 0.3 for an early metal's d and 0.7 for a metal's p."}, "notes": ["Our DFT code projects the states on free atoms' orbitals, made orthogonal by Löwdin's method, and our own script averages over energy, so counts and shares are approximate.", "A shell's centre is the mean energy of the middle 80% of its filled states, over all its element's atoms, and its marks are the means around their 10% and 90% points. Its count includes its share of the bonds, so a formally empty shell has one too.", "In our tests against measurement (in arXiv:1505.05245 and arXiv:2007.11150), r²SCAN put the d states of Zn and Cd 1.6 to 3.2 eV too high.", "Energies are from the valence-band top, and states are counted down to −17 eV. A shell may have gaps between its marks, so its centre is a mean and needn't be a level. Weight in a distant band can pull a mark far out, and the centre too.", "The shares of the highest filled and the lowest empty state are means over any states that are degenerate with them. Those within 0.3 eV can differ, since a flatter band nearby can outweigh that state.", "The remaining notes are on the crystal's structure and ground state.", "The gap in r²SCAN+rVV10 is typically 20 to 30% too narrow, by our tests."], "caution": "Some of these results are doubtful; see the notes after them.", "structure": {"cell": {"a": 4.146, "c": 6.731}, "sites": [["Cd", "2b", "1/3", "2/3", 0], ["S", "2b", "1/3", "2/3", 0.3773]], "relaxed_in": "r²SCAN+rVV10", "starting_structure": "a measured one from the Crystallography Open Database"}, "values": {"filled_shells": {"Cd 4d": {"electrons_per_atom": 10.0, "centre_eV": -7.55, "lower_mark_eV": -7.8, "upper_mark_eV": -6.9}, "S 3p": {"electrons_per_atom": 5.2, "centre_eV": -2.01, "lower_mark_eV": -4.9, "upper_mark_eV": -0.7}}, "shares_within_0.3_eV_of_the_valence_band_top_percent": {"S 3p": 91, "Cd 4d": 8, "the rest": 2}, "shares_within_0.3_eV_of_the_conduction_band_bottom_percent": {"S 3p": 8, "the rest": 92}, "shares_of_the_highest_filled_state_percent": {"S 3p": 91, "Cd 4d": 8, "the rest": 1}, "shares_of_the_lowest_empty_state_percent": {"the rest": 100}}, "ground_state": {"method": "r²SCAN+rVV10", "program": "our DFT code", "energy_above_hull_meV_per_atom": 0, "magnetic_order": "none"}, "notes_on_the_results": {"notes": ["The rest of the states lies in shells that aren't named, such as most elements' outer s, or in no orbital, as between the atoms. At the conduction-band bottom it is so large that the named shells are a poor description. Most metals' empty p shells aren't projected on, so their neighbours' counts and shares take in part of that weight."]}, "run_times": {"this_property": ["Our DFT code, r²SCAN+rVV10 single point with density of states (4 atoms, 196 k-points, 2,304-point k-mesh for the density of states): 19 s on 4 vCPUs (AMD EPYC)."]}}